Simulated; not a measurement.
{"formula": "Zr3TaTe8", "space_group": "R-3m", "property": "electric field gradients and quadrupole couplings", "method": {"name": "r²SCAN+rVV10", "program": "dft", "known_error": "In our tests on 74 crystals, 83 quadrupole couplings of various elements lay typically 10% from the measured ones, and within 25% four times in five, though small ones can be far off."}, "notes": ["The gradients are for atoms at rest. Vzz is the tensor's principal value of largest size. A coupling is the size of eQVzz/h, for the isotope's tabulated quadrupole moment Q (Stone, IAEA, INDC(NDS)-0833, 2021). A site's number counts its element's sites in the structure's order.", "Spin–orbit coupling is left out, which can move the gradients at and beside Ta and Te. In our tests it moved some heavy elements' by next to nothing, and Bi's in Bi₂Se₃ by over half."], "caution": "Some of these results are doubtful; see the notes after them.", "structure": {"cell": {"a": 7.801, "c": 20.985}, "sites": [["Zr", "9d", 0.5, 0, 0.5], ["Ta", "3b", 0, 0, 0.5], ["Te", "6c", 0, 0, 0.2532], ["Te", "18h", 0.1621, 0.8379, 0.5848]], "relaxed_in": "r²SCAN+rVV10", "starting_structure": "a calculated one from the Alexandria database"}, "values": {"sites": {"Zr": {"Vzz_1e21_V_per_m2": -5.3, "asymmetry": 0.39, "isotope": "91Zr", "quadrupole_coupling_size_MHz": 22.6, "highest_NQR_line_MHz": 6.58}, "Ta": {"Vzz_1e21_V_per_m2": -15.2, "asymmetry": 0.0, "Vzz_axis": "along c", "isotope": "181Ta", "quadrupole_coupling_size_MHz": 1168, "highest_NQR_line_MHz": 250}, "Te1": {"Vzz_1e21_V_per_m2": -4.04, "asymmetry": 0.0}, "Te2": {"Vzz_1e21_V_per_m2": 8.14, "asymmetry": 0.79}}}, "ground_state": {"method": "r²SCAN+rVV10", "program": "dft", "energy_above_hull_meV_per_atom": 38, "magnetic_order": "none"}, "notes_on_the_results": {"notes": ["By Löwdin's projections, Ta's d orbitals hold 3.89 electrons, and dxy + dx²−y² − (dxz + dyz)/2 − dz² is −0.08, with z along the axis of Vzz. These counts move charge from anions to cations, so they compare only between sites with like neighbours, and to about 0.03 electron. A positive imbalance makes Vzz more positive, but uneven p orbitals, which aren't counted, often outweigh it.", "At Zr, Te1 and Te2, a coarser mesh of k-points may change the gradient by up to a quarter, or by 0.04 × 10²¹ V/m² where it is small.", "The remaining notes are on the crystal's structure and ground state.", "The crystal's relaxation began in space group C2/m with 12 atoms in the primitive cell, and ended within 0.03 Å of the higher symmetry of space group R-3m."]}, "run_times": {"this_property": ["r²SCAN+rVV10 single point with electric field gradients, 2 runs (12 atoms): 26 s (280 k-points) and 36 s (8×8×8 k-mesh) on 16 vCPUs (AMD EPYC).", "r²SCAN+rVV10 single point (12 atoms, 280 k-points): 34 s on 16 vCPUs (AMD EPYC).", "Together these used 26 vCPU-minutes."]}}